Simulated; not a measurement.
{"formula": "LaYCu2O2S2", "space_group": "P4mm", "property": "orbital make-up of the electronic states", "method": {"name": "r²SCAN, with Löwdin's projections of the states", "program": "our DFT code", "known_error": "In our tests on 61 crystals, our DFT code and VASP agreed within 0.05 eV on a centre and 1 point on a share nine times in ten, but another choice of orbitals often changes a share by 10 to 60% of itself, and typically moves a centre by 0.1 eV, or by 0.3 for an early metal's d and 0.7 for a metal's p."}, "notes": ["Our DFT code projects the states on free atoms' orbitals, made orthogonal by Löwdin's method, and our own script averages over energy, so counts and shares are approximate.", "A shell's centre is the mean energy of the middle 80% of its filled states, over all its element's atoms, and its marks are the means around their 10% and 90% points. Its count includes its share of the bonds, so a formally empty shell has one too.", "What a shell has below the lowest energy that is counted, as in the 2s bands of N, O and F, is left out, so its count can be short.", "Energies are from the valence-band top, and states are counted down to −12 eV. A shell may have gaps between its marks, so its centre is a mean and needn't be a level. Weight in a distant band can pull a mark far out, and the centre too.", "The shares of the highest filled and the lowest empty state are means over any states that are degenerate with them. Those within 0.3 eV can differ, since a flatter band nearby can outweigh that state.", "The d shells of La and Y are wide enough to take in part of the neighbours' states, so their weight in the filled states can be too high.", "The f shell of La is empty in the free atom, so its count is mixed in from other states, and its weight in the filled states depends much on the projection.", "r²SCAN puts the empty f levels of La too low, so their share of the lowest empty states can be too high.", "The remaining notes are on the crystal's structure and ground state.", "r²SCAN binds monovalent Cu in oxides too weakly against divalent Cu and the metal, by about 0.1 eV for each Cu atom in our test against measurement. So it makes Cu₂O unstable against CuO and Cu, though the real one is stable.", "r²SCAN puts Cu's and Ag's filled d levels too high, so such a compound's gap is typically 0.6 to 1.1 eV too narrow, and can close."], "caution": "Some of these results are doubtful; see the notes after them.", "values": {"filled_shells": {"La 5d": {"electrons_per_atom": 1.3, "centre_eV": -4.07, "lower_mark_eV": -5.4, "upper_mark_eV": -1.7}, "La 4f": {"electrons_per_atom": 0.2, "centre_eV": -3.02, "lower_mark_eV": -4.5, "upper_mark_eV": -0.8}, "Y 4d": {"electrons_per_atom": 1.3, "centre_eV": -4.07, "lower_mark_eV": -5.4, "upper_mark_eV": -2.2}, "Cu 3d": {"electrons_per_atom": 9.8, "centre_eV": -2.1, "lower_mark_eV": -4.0, "upper_mark_eV": -0.8}, "O 2p": {"electrons_per_atom": 4.8, "centre_eV": -3.62, "lower_mark_eV": -4.8, "upper_mark_eV": -2.5}, "S 3p": {"electrons_per_atom": 4.9, "centre_eV": -3.86, "lower_mark_eV": -5.8, "upper_mark_eV": -0.7}}, "shares_within_0.3_eV_of_the_valence_band_top_percent": {"Cu 3d": 47, "S 3p": 45, "O 2p": 2, "La 5d": 1, "Y 4d": 1, "La 4f": 1, "the rest": 2}, "shares_within_0.3_eV_of_the_conduction_band_bottom_percent": {"La 5d": 17, "La 4f": 15, "Y 4d": 10, "S 3p": 7, "Cu 3d": 4, "O 2p": 1, "the rest": 46}, "shares_of_the_highest_filled_state_percent": {"S 3p": 49, "Cu 3d": 44, "O 2p": 4, "Y 4d": 1, "the rest": 1}, "shares_of_the_lowest_empty_state_percent": {"Y 4d": 11, "S 3p": 10, "Cu 3d": 5, "the rest": 73}}, "structure": {"cell": {"a": 3.898, "c": 8.435}, "sites": [["La", "1a", 0, 0, 0], ["Y", "1b", 0.5, 0.5, 0.285], ["Cu", "2c", 0.5, 0, 0.6387], ["O", "2c", 0.5, 0, 0.1568], ["S", "1a", 0, 0, 0.4778], ["S", "1b", 0.5, 0.5, 0.8089]], "relaxed_in": "r²SCAN", "starting_structure": "a calculated one from the Open Quantum Materials Database"}, "ground_state": {"method": "r²SCAN", "program": "our DFT code", "energy_above_hull_meV_per_atom": 29, "magnetic_order": "none"}, "notes_on_the_results": {"notes": ["The rest of the states lies in shells that aren't named, such as most elements' outer s, or in no orbital, as between the atoms. At the conduction-band bottom it is so large that the named shells are a poor description. Most metals' empty p shells aren't projected on, so their neighbours' counts and shares take in part of that weight."]}, "run_times": {"this_property": ["Our DFT code, r²SCAN single point with density of states (8 atoms, 147 k-points, 1,372-point k-mesh for the density of states): 11 s on 16 vCPUs (AMD EPYC)."]}}